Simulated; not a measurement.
{"formula": "Ta3SeBr4Cl3", "space_group": "P3m1", "property": "Bader charges", "method": {"name": "r²SCAN+rVV10, with Bader's analysis of the density", "program": "our DFT code", "known_error": "In our tests on over 100 crystals, our DFT code's and VASP's mean charges of an element differed by 0.01 e in the median, and by about 0.3 e at most, in perchlorates, where our DFT code's match a calculation with all the electrons."}, "notes": ["A Bader charge is not an oxidation state: in a salt it's usually smaller, and in an alloy it also counts how the atoms share the space.", "Our own script averages the atoms' charges, and gives any maximum of the density on a bond between two like atoms of a non-metal or metalloid to those atoms.", "The values leave out spin–orbit coupling."], "caution": "The crystal's structure or ground state is in some doubt; see the notes after the results.", "structure": {"cell": {"a": 7.012, "c": 6.322}, "sites": [["Ta", "3d", 0.1346, 0.8654, 0], ["Se", "1a", 0, 0, 0.3021], ["Br", "1b", "1/3", "2/3", 0.7701], ["Br", "3d", 0.502, 0.498, 0.225], ["Cl", "3d", 0.8349, 0.1651, 0.754]], "relaxed_in": "r²SCAN+rVV10", "starting_structure": "a calculated one, made by putting other elements into a structure from the Materials Project or the Crystallography Open Database and relaxing it with the learned potential PET-OMat"}, "values": {"mean_charges_e": {"Ta": 1.61, "Se": -0.7, "Br": -0.58, "Cl": -0.6}, "mean_basin_volumes_Å3": {"Ta": 13.8, "Se": 27.5, "Br": 30.5, "Cl": 26.1}}, "ground_state": {"method": "r²SCAN+rVV10", "program": "our DFT code", "energy_above_hull_meV_per_atom": 0, "magnetic_order": "none"}, "notes_on_the_results": {"notes": ["The remaining notes are on the crystal's structure and ground state.", "At its size, the gap in r²SCAN+rVV10 is typically 20 to 40% too narrow, by our tests, and can be under half the real one."]}, "run_times": {"this_property": ["Our DFT code, r²SCAN+rVV10 single point with Bader charges (11 atoms, 162 k-points): 43 s on 4 vCPUs (Intel Xeon)."]}}